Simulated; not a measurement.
{"formula": "Sc5Co2Ga", "space_group": "I4/mcm", "property": "altermagnetism and spin splitting", "method": {"name": "r²SCAN", "program": "dft", "known_error": "Its classing of a given order agreed with a second analysis for all 137 antiferromagnets in our tests, so it is as sure as the calculated order and structure."}, "notes": ["These values belong to the calculated collinear order, which may well not be the real one, and another order would have others.", "The remaining notes are on the crystal's structure and ground state.", "r²SCAN puts the magnetic metals Cr, Fe and Co too low in energy beside many of their compounds, so one that has been made can seem unstable, most of all where that element is among its competing phases.", "r²SCAN can give a metal moments that are too large, or that the real one lacks, and can choose the wrong order."], "caution": "The crystal's structure or ground state is in some doubt; see the notes after the results.", "values": {"is_altermagnet": false, "largest_spin_moment_within_a_sphere_μB": 0.9, "best_other_order_less_best_altermagnet_meV_per_magnetic_atom": -9.5}, "structure": {"cell": {"a": 7.033, "c": 12.201}, "sites": [["Sc", "4c", 0, 0, 0], ["Sc", "16l", 0.161, 0.661, 0.139], ["Co", "8h", 0.3673, 0.8673, 0], ["Ga", "4a", 0, 0, 0.25]], "relaxed_in": "r²SCAN", "starting_structure": "a calculated one from the Alexandria database"}, "ground_state": {"method": "r²SCAN", "program": "dft", "energy_above_hull_meV_per_atom": 89, "magnetic_order": "antiferromagnetic"}, "notes_on_the_results": {"notes": ["In the calculated order, spins are parallel out to 2.64 Å, and opposed in half of the Co–Co pairs at 3.88 Å and in all at 5.49 Å. The real crystal's pattern can be another.", "It isn't an altermagnet, since a translation takes one spin's atoms to the other's, which makes the two spins' bands the same at every k-point. Of the orders that were searched, the best altermagnet lies 9.5 meV per Co higher. That compares the best order of each sort on the structure and k-points of the search's rougher runs, and so leaves out what each gains by relaxing.", "The remaining notes are on the crystal's structure and ground state.", "Started from a learned potential's guess instead, DFT relaxes the crystal into another form, with space group I4/mcm and 19.38 Å³ per atom, which is 9 meV per atom lower.", "Another structure of this formula, one from Alexandria in space group I4/mcm too, with much the same sites but 2% larger in volume, lies 8 meV per atom below the crystal.", "In its magnetic order, a distortion strains the crystal by up to 0.5% and shifts atoms by up to 0.04 Å, which is averaged out in the structure that is given."]}}